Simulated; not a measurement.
{"formula": "KAu(IO3)4", "space_group": "P1", "property": "refractive index and optical absorption", "method": {"name": "r²SCAN by independent particles, moved to HSE06's gap, without excitons, local fields, phonons or spin–orbit coupling", "program": "dft", "known_error": "In our tests on 54 crystals with direct gaps over 1.2 eV, it missed the refractive index measured below the gap by 3% on average, while Abbe numbers were about a quarter too high, and absorption near the edge was often only half the measured."}, "notes": ["Local fields, which are strong in a molecule or a molecular ion, would lower the index most along its bonds, and can halve the birefringence. If p, d or f levels of Au and I form a band edge, spin–orbit coupling mixes them, which can brighten a weak or forbidden transition, though not one that parity forbids.", "The onsets share the error of HSE06's gap. In our tests on 150 semiconductors to which it gave 1 to 4 eV, HSE06 missed the measured gap by 0.3 eV on average, and was up to about 1 eV too narrow in ionic ones.", "Coordinates of k are in the reciprocal axes of the conventional cell.", "The remaining notes are on the crystal's structure and ground state.", "In our tests on compounds of Rh, Ir, Pd, Pt or Au with oxygen or a halogen, the gap in r²SCAN was typically 30 to 50% narrower than HSE06's, which may itself be too wide."], "structure": {"cell": {"a": 5.745, "b": 7.258, "c": 8.151, "alpha": 105.17, "beta": 93.59, "gamma": 112.18}, "sites": [["K", "1a", 0.0011, 0.0013, 0.0015], ["Au", "1a", 0.223, 0.9982, 0.4874], ["I", "1a", 0.3102, 0.6874, 0.699], ["I", "1a", 0.3171, 0.6434, 0.1785], ["I", "1a", 0.6206, 0.3458, 0.8588], ["I", "1a", 0.6921, 0.3085, 0.3505], ["O", "1a", 0.0327, 0.4028, 0.1152], ["O", "1a", 0.075, 0.7651, 0.5874], ["O", "1a", 0.1213, 0.8012, 0.2496], ["O", "1a", 0.1604, 0.6825, 0.8866], ["O", "1a", 0.2918, 0.2016, 0.7205], ["O", "1a", 0.3491, 0.231, 0.3839], ["O", "1a", 0.4494, 0.6528, 0.388], ["O", "1a", 0.4902, 0.3293, 0.0536], ["O", "1a", 0.5697, 0.9425, 0.7758], ["O", "1a", 0.6293, 0.5988, 0.8675], ["O", "1a", 0.6758, 0.0567, 0.2336], ["O", "1a", 0.8312, 0.3303, 0.564]], "relaxed_in": "r²SCAN", "starting_structure": "a calculated one from the Materials Project"}, "values": {"refractive_index_at_long_wavelengths": 2.02, "electronic_permittivity": 4.09, "refractive_index_at_589_nm": 2.09, "refractive_index_at_589_nm_by_polarisation": {"at 9° from a": 1.95, "nearly perpendicular to the ac plane": 2.12, "at 11° from c": 2.2}, "birefringence_at_long_wavelengths": 0.212, "birefringence_at_589_nm": 0.246, "abbe_number": 19, "onset_of_direct_absorption_at_1_per_μm_eV": 3.64, "onset_above_band_gap_eV": 0.05, "onset_of_direct_absorption_at_10_per_μm_eV": 3.79, "direct_absorption_at_589_nm_per_μm": 0, "efficiency_of_an_ideal_solar_cell_0.5_μm_thick_by_direct_absorption_percent": 0.7}, "ground_state": {"method": "r²SCAN", "program": "dft", "energy_above_hull_meV_per_atom": 0, "magnetic_order": "none"}, "notes_on_the_results": {"notes": ["Every transition is moved up by 1.05 eV, which makes the least direct gap 3.64 eV, as in HSE06. The band gap in HSE06 is 3.59 eV, and without phonons nothing is absorbed between the two.", "The transition across r²SCAN's least direct gap, at a point near k = (0.2, 0.38, −0.34), is weak: its Kane energy 2|p|²/m is 0.14 eV, as a mean over polarisations. The first transition at that point whose mean Kane energy is 1 eV or more lies 1.93 eV higher.", "The polarisations' onsets lie close together: their spread, from where one reaches 1 per μm to where all do, is 0.05 eV.", "Up to 11 eV, the mean ε₂, smoothed, has peaks of 1.6 at 4.2 eV, 5.1 at 6.2 eV and 5.0 at 6.7 eV."]}, "run_times": {"this_property": ["HSE06 single point with band energies (18 atoms, 36 k-points, bands at 8 k-points): 65 s on 16 vCPUs (AMD EPYC).", "r²SCAN single point with independent-particle optics, 2 runs (18 atoms, 60 k-points): 25 s (1 k-point for the optics, 31 empty bands) and 3.1 min (61 empty bands) on 16 vCPUs (AMD EPYC).", "Together these used 74 vCPU-minutes."]}}